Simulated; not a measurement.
{"formula": "K2EuGeSe5", "space_group": "P2_1/c", "property": "band gap and magnetic moments under pressure", "method": {"name": "r²SCAN+rVV10, from cells of slightly less and more volume with the shape and atoms relaxed, at 0 K", "program": "dft", "known_error": "In our tests of r²SCAN on nine mostly stiff crystals without moments, the gap's dE/d ln V was on average 1.0 eV from the measured one and its dE/dP 7 meV per GPa, though a soft crystal's error per GPa can be many times that, and those tests say nothing of a magnet's slopes."}, "notes": ["The remaining notes are on the crystal's structure and ground state.", "r²SCAN can make the volume of a compound of divalent Eu 5% too small.", "r²SCAN puts europium's filled 4f states too high, so the real gap may be much wider than r²SCAN's.", "r²SCAN+rVV10 can choose the wrong magnetic order, or give one to a crystal that really has none."], "caution": "The crystal's structure or ground state is in some doubt; see the notes after the results.", "values": {"gap_slope_with_pressure_meV_per_GPa": 42.2, "gap_slope_with_log_volume_eV": -1.19, "least_direct_gap_slope_with_log_volume_eV": -1.21, "log_moment_slope_with_log_volume": 0.0, "hydrostatic_bulk_modulus_GPa": 28.3}, "structure": {"cell": {"a": 11.747, "b": 9.885, "c": 8.801, "beta": 90.51}, "sites": [["K", "4e", 0.0417, 0.2042, 0.0223], ["K", "4e", 0.1985, 0.5496, 0.8705], ["Eu", "4e", 0.4844, 0.2283, 0.1029], ["Ge", "4e", 0.2525, 0.0175, 0.7985], ["Se", "4e", 0.0687, 0.5123, 0.1979], ["Se", "4e", 0.2531, 0.6425, 0.5037], ["Se", "4e", 0.2894, 0.2425, 0.8662], ["Se", "4e", 0.4066, 0.537, 0.1355], ["Se", "4e", 0.4181, 0.5649, 0.67]], "relaxed_in": "r²SCAN+rVV10", "starting_structure": "a measured one from the Crystallography Open Database"}, "ground_state": {"method": "r²SCAN+rVV10", "program": "dft", "energy_above_hull_meV_per_atom": 17, "band_gap_eV": 0.28, "magnetic_order": "ferromagnetic", "kind_of_order_is_decided_in_this_method": false}, "notes_on_the_results": {"notes": ["With 1% less and more volume (steps of 0.01 in ln V), and the shape and atoms relaxed, in the same magnetic order, the pressure changes by +0.29 and −0.27 GPa, which is a bulk modulus of 28.3 GPa. Each 1% of volume changes a by 0.28%, b by 0.38% and c by 0.35%, and the angles too.", "The r²SCAN+rVV10 gap changes by +13 meV when squeezed and by −11 meV when stretched, so dE/d ln V is −1.19 eV and dE/dP is 42.2 meV per GPa.", "The gap stays direct, so the least direct gap has nearly the same slope.", "The integral of the spin density's size, which is 0.79 μB per atom, changes by 0.00% when squeezed and by +0.01% when stretched, so d ln m/d ln V is 0.00. The net moment doesn't change.", "The remaining notes are on the crystal's structure and ground state.", "The magnetic order is undecided, since the lowest states are too close to rank with confidence."]}, "run_times": {"this_property": ["r²SCAN+rVV10 relaxation in a fixed cell, 7 runs (36 atoms, 54 k-points, spin-polarised): from 2.2 min (1 step) to 12 min (8 steps) on 16 vCPUs, summing to 52 min.", "r²SCAN+rVV10 single point with band energies, 3 runs (36 atoms, 54 k-points, bands at 74 k-points, spin-polarised): 3.4 to 6.5 min each on 16 vCPUs (Intel Xeon), summing to 15 min.", "Together these used 18 vCPU-hours."]}}